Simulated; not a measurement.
{"formula": "La2BiO2", "space_group": "I4/mmm", "property": "dilute substitutional solute", "of": {"solute": "S"}, "method": {"name": "r²SCAN supercell, relaxed in a fixed cell and corrected for its strain", "program": "dft", "known_error": "In pure non-magnetic metals, plain r²SCAN missed 22 measured heats of solution by 0.13 eV on average and up to 0.5, 32 changes of volume by 0.6 Å³ and up to 3.8, with transition metals' the worst, and 18 bindings with a vacancy by 0.07 eV and up to 0.2, and all three heats at saturation were 0.3 to 0.7 eV too high; no compound was checked."}, "notes": ["One atom of S took the place of one of Bi or O or La in a supercell of 50 atoms that repeats every 9.6 Å, and the atoms were relaxed in the fixed cell. Each of three unlike sites was calculated.", "No site between the atoms was calculated. Each relaxation kept its starting symmetry, so a lower form with less would have been missed. Zero-point motion and the entropy of vibrations are left out.", "The values leave out spin–orbit coupling."], "structure": {"cell": {"a": 4.077, "c": 14.239}, "sites": [["La", "4e", 0, 0, 0.3353], ["Bi", "2a", 0, 0, 0], ["O", "4d", 0, 0.5, 0.25]], "relaxed_in": "r²SCAN", "starting_structure": "a calculated one from the Materials Project"}, "values": {"replaces": "Bi", "heat_of_solution_from_its_element_eV": -2.79, "chemical_potential_of_the_replaced_atom_for_that_heat_from_its_element_eV": -1.52, "heat_of_solution_at_saturation_eV": 1.38, "change_of_volume_Å3_per_solute_atom": -8.4}, "ground_state": {"method": "r²SCAN", "program": "dft", "energy_above_hull_meV_per_atom": 0, "magnetic_order": "none"}, "notes_on_the_results": {"notes": ["Its heat of solution on Bi is −2.79 eV, counted from orthorhombic S₈ (space group Fddd), so dissolving it gives off heat. That is for the growth of the host that favours the solute most, with a chemical potential, counted from the element at 0 K, of −1.52 eV for Bi, in equilibrium with solid La₃BiO₃ (structure by analogy). It would be −1.25 eV on O and 2.87 eV on La, in the growth that favours each. So those differences aren't site preferences. In a growth in which the host is poorest in Bi, the S prefers the site of Bi to that of O by 1.54 eV. In a growth in which the host is poorest in O, the S prefers the site of Bi to that of O by 1.54 eV. In a growth in which the host is poorest in La, the S prefers the site of Bi to that of O by 1.71 eV. At saturation the heat on Bi is 1.38 eV, with chemical potentials, counted from the elements at 0 K, of −2.66 eV for S and 0.00 eV for Bi, in equilibrium with solid La₂O₂S from the Materials Project. The higher that is, the less dissolves.", "Relaxing moves the nearest atoms: 8 La by 0.05 Å inwards on average; 4 Bi by 0.17 Å outwards on average; 8 O by 0.04 Å inwards on average. By the cell's stress and the host's bulk modulus, each atom of S would shrink the crystal by 8.4 Å³, or 36% of a mean atom's volume. For the fixed cell's strain, 0.01 eV has been taken off its energy there. No moment was put on the solute."]}, "run_times": {"this_property": ["Choice of a supercell: 3 s on 16 vCPUs (AMD EPYC).", "r²SCAN single point, 3 runs (5 atoms, 1,280 k-points): 21 to 27 s each on 4 vCPUs (AMD EPYC), summing to 75 s.", "r²SCAN single point, 5 runs (50 atoms, 128 k-points): 93 s to 4.2 min each on 16 vCPUs (AMD EPYC), summing to 16 min.", "r²SCAN relaxation in a fixed cell, 6 runs (50 atoms, 18 k-points): from 42 s (6 steps) to 2.7 min (14 steps) on 16 vCPUs (AMD EPYC), summing to 7.8 min.", "Together these used 6.4 vCPU-hours.", "Its runs, timed or not, include those on the perfect crystal, but not any shared ones behind its elements' energies and its competing phases."]}}